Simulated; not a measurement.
{"formula": "CdSO4", "space_group": "Cmcm", "property": "band gap's change with temperature", "method": {"name": "the non-adiabatic theory of Allen, Heine and Cardona, with r²SCAN's electrons and harmonic phonons from displaced atoms in a supercell, and a learned potential's thermal expansion", "program": "VASP 6.6.1, with our DFT code for the Born charges, the electronic permittivity and the expansion's effect on the gap; UPET 0.3.1 for the learned potentials; phonopy 4.13.0 to test the phonons; and our own scripts for the force constants, the longest polar waves, Fröhlich's estimate and the expansion", "known_error": "In our tests on tetrahedral group IV, III–V and II–VI semiconductors, 12 slopes near 300 K were typically 12% off measurement, mostly too gentle, and 15 zero-point shifts 40% off (most against the values in Miglio et al., arXiv:2011.12765), mostly too large in size, but other crystals may err far more: in LiH the method missed nearly all of the gap's measured fall from 0 to 300 K."}, "notes": ["Each shift, and each change of the cell, is from the static crystal, whose atoms are at rest. A band edge's shift is positive upward in energy. The edges' wave vectors are the ground state's, and a real or warm crystal may order its valleys otherwise. Excitons, spin–orbit coupling and the phonons' anharmonicity are left out.", "The thermal expansion is by the quasi-harmonic approximation to first order, in the learned potential PET-OMAD, on a structure that the potential relaxed and DFT didn't. Its strains are put on the cell that is given, and DFT gives their effect on the gap.", "Such potentials' expansions are typically 10 to 20% off measurement, and sometimes far more, and they often err on which axis expands more.", "The phonons were calculated in one supercell, of 96 atoms and with one wave vector for its electrons, and interpolated to a mesh of 16×16×10, with a correction for longer polar waves.", "A broadening of the levels by 20 meV leaves the polar phonons' part of the slope unsure by about 20%, and usually too steep.", "Fröhlich's binding, αħω, is what the field of the polar phonons alone would give a carrier at its band edge, and is only for comparison. Its mass is the square of the mean of √m over directions and over the edge's bands, a polar phonon's energy from the edge.", "A band edge's k is in the reciprocal vectors of the cell that is given.", "The gap at 300 K is the ground state's gap plus the shift, so it has that gap's error.", "The remaining notes are on the crystal's structure and ground state.", "The gap in r²SCAN is typically 20 to 30% too narrow, by our tests."], "caution": "Some of these results are doubtful; see the notes after them.", "structure": {"cell": {"a": 5.346, "b": 8.223, "c": 7.178}, "sites": [["Cd", "4a", 0, 0, 0], ["S", "4c", 0, 0.36, 0.25], ["O", "8f", 0, 0.2644, 0.0783], ["O", "8g", 0.2274, 0.4673, 0.25]], "relaxed_in": "r²SCAN", "starting_structure": "a calculated one from the Materials Project"}, "values": {"slope_at_300_K_meV_per_K": -1.12, "zero_point_shift_meV": -523, "shift_at_300_K_meV": -744, "change_from_0_to_300_K_meV": -221, "band_gap_at_300_K_in_r²SCAN_eV": 3.06, "by_vibrations_at_a_fixed_lattice": {"slope_at_300_K_meV_per_K": -1.0, "zero_point_shift_meV": -487, "shift_at_300_K_meV": -686}, "by_thermal_expansion": {"slope_at_300_K_meV_per_K": -0.12, "zero_point_shift_meV": -36, "shift_at_300_K_meV": -58}, "valence_edge_at_a_fixed_lattice": {"at": "the zone-boundary point k = (0, 1, 0)", "slope_at_300_K_meV_per_K": 0.55, "zero_point_shift_meV": 295, "shift_at_300_K_meV": 400}, "conduction_edge_at_a_fixed_lattice": {"at": "Γ", "slope_at_300_K_meV_per_K": -0.46, "zero_point_shift_meV": -192, "shift_at_300_K_meV": -286}, "frohlich_coupling": {"hole": 6.2, "electron": 3.2}, "frohlich_binding_meV": {"hole": 255, "electron": 132}, "frohlich_mass_m_e": {"hole": 1.7, "electron": 0.44}, "mean_electronic_permittivity": 2.8, "mean_static_permittivity": 8.9, "mean_polar_phonon_meV": 41, "mean_phonon_meV": 58, "rms_displacement_along_one_axis_pm": {"O": {"0 K": 6.4, "300 K": 12.1}, "S": {"0 K": 4.3, "300 K": 8.7}, "Cd": {"0 K": 4.2, "300 K": 10.7}}, "volume_change_in_a_learned_potential_percent": {"0 K": 0.8, "300 K": 1.38}, "axes_change_at_300_K_in_a_learned_potential_percent": {"a": 0.29, "b": 0.41, "c": 0.67}}, "ground_state": {"method": "r²SCAN", "program": "our DFT code", "energy_above_hull_meV_per_atom": 0, "band_gap_eV": 3.8, "magnetic_order": "none"}, "notes_on_the_results": {"notes": ["Relaxed again for the vibrations, in the same cell, the atoms move by up to 0.01 Å.", "A second learned potential, PET-MAD, gives its own expansion, likewise of a structure that it relaxed, which moves the gap by −35 meV at 0 K and −48 meV at 300 K, with a slope of −0.091 meV/K.", "Halving that mesh moves the shifts at 0 and 300 K by 46 and 14 meV, and the slope by 0.15 meV/K, so they are rough.", "A hole couples so strongly that it may well trap itself, which this theory leaves out.", "In VASP's runs for the vibrations, the gap between the wave vectors of the ground state's edges is 3.81 eV before any shift."]}, "run_times": {"this_property": ["Our DFT code, r²SCAN single point, 8 runs (12 atoms): from 7 s (240 k-points) to 9 s (60 k-points) on 4 vCPUs (AMD EPYC), summing to 63 s.", "Our DFT code, r²SCAN DFPT permittivity and Born charges with their ground state (12 atoms, 60 k-points, further k-points of its own for the field's response): 10 s on 16 vCPUs (AMD EPYC).", "The learned potential PET-OMAD, relaxation, and quasi-harmonic phonons in supercells (12-atom unit cell): 2.1 min on 4 vCPUs (AMD EPYC).", "Our DFT code, r²SCAN single point with band energies, 8 runs (12 atoms): from 7 s (60 k-points, bands at 6 k-points) to 11 s (60 k-points, bands at 44 k-points) on 4 vCPUs (AMD EPYC), summing to 70 s.", "The learned potential PET-MAD, relaxation, and quasi-harmonic phonons in supercells (12-atom unit cell): 2.9 min on 4 vCPUs (AMD EPYC)."]}}